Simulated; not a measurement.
{"formula": "LaMn3Rh4O12", "space_group": "Im-3", "property": "refractive index and optical absorption", "method": {"name": "r²SCAN+U by independent particles, moved to HSE06's gap, without excitons, local fields, phonons or spin–orbit coupling", "program": "dft", "known_error": "We have no test on magnets, and in our tests on 54 other crystals with direct gaps over 1.2 eV, it missed the refractive index measured below the gap by 3% on average."}, "notes": ["The onsets share the error of HSE06's gap. In our tests on 44 magnetic insulators of 3d metals, HSE06 missed the measured gap, mostly an edge of absorption, by 0.7 eV on average, and was usually too wide.", "The remaining notes are on the crystal's structure and ground state.", "In our tests on oxides, the gap in r²SCAN with a U missed measured ones by 0.5 eV on average, and was about as often too wide as too narrow.", "r²SCAN+U can choose the wrong magnetic order, or give one to a crystal that really has none."], "caution": "Some of these results are doubtful; see the notes after them.", "values": {"refractive_index_at_long_wavelengths": 2.66, "electronic_permittivity": 7.09, "refractive_index_at_589_nm": 2.88, "abbe_number": null, "onset_of_direct_absorption_at_1_per_μm_eV": 2.49, "onset_above_band_gap_eV": 0.14, "onset_of_direct_absorption_at_10_per_μm_eV": 3.18, "direct_absorption_at_589_nm_per_μm": 0, "efficiency_of_an_ideal_solar_cell_0.5_μm_thick_by_direct_absorption_percent": 12.1}, "structure": {"cell": {"a": 7.531}, "sites": [["La", "2a", 0, 0, 0], ["Mn", "6b", 0, 0.5, 0.5], ["Rh", "8c", 0.25, 0.25, 0.25], ["O", "24g", 0, 0.1722, 0.3127]], "relaxed_in": "r²SCAN+U (U = 1.7 eV on Mn)", "starting_structure": "a calculated one from the Open Quantum Materials Database"}, "ground_state": {"method": "r²SCAN+U", "program": "dft", "energy_above_hull_meV_per_atom": 0, "magnetic_order": "antiferromagnetic"}, "notes_on_the_results": {"notes": ["Every transition is moved up by 1.52 eV, which makes the least direct gap 2.35 eV, as in HSE06. That is also its band gap.", "The transition across r²SCAN+U's least direct gap is forbidden or nearly so: its Kane energy 2|p|²/m is under 0.01 eV. The first transition at that point whose mean Kane energy is 1 eV or more lies 2.64 eV higher.", "Up to 9 eV, the mean ε₂, smoothed, has peaks of 8.6 at 3.8 eV, 7.5 at 4.3 eV and 8.6 at 6.3 eV.", "The index rises by 0.3136 from 656 to 486 nm, for an Abbe number of 6.0, which doesn't count, since the crystal absorbs at or near those wavelengths.", "Sunlight (AM1.5G) offers 8.2 mA/cm² above the band gap of 2.35 eV, of which a film 500 nm thick on a mirror, with no reflection at its front, absorbs 6.4. With only the radiative loss of a perfect absorber with that gap, a film's efficiency would be 12.1%. That is as uncertain as the absorption near the edge.", "The shift exceeds the gap that it corrects, so the strength of the absorption near the edge is uncertain. Where that absorption is strong, the index is uncertain too, even at long wavelengths. In a magnet one shift for all transitions is crude, and those within an ion's own shell, which colour many such crystals, are missing. r²SCAN+U misplaces the f levels of La, so the transitions from or to them are unreliable."]}, "run_times": {"this_property": ["HSE06 single point with band energies (40 atoms, 3×3×3 k-mesh, bands at 1 k-point, spin-polarised): 73 s on 32 vCPUs (AMD EPYC).", "r²SCAN+U single point with independent-particle optics, 2 runs (40 atoms, 108 k-points, spin-polarised): 38 s (1 k-point for the optics, 143 empty bands) and 31 min (195 empty bands) on 16 vCPUs (AMD EPYC).", "Together these used 9.2 vCPU-hours."]}}